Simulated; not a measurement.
{"formula": "SnV3Br8", "space_group": "R-3m", "property": "band gap", "method": {"name": "HSE06, without phonons or spin–orbit coupling, but for the values that name the coupling", "program": "dft", "known_error": "In our tests on 44 magnetic insulators of 3d metals, HSE06 missed the measured gap, mostly an edge of absorption, by 0.7 eV on average, and was usually too wide."}, "notes": ["Whether the gap is direct is judged in the zone of the magnetic cell, which is twice as large as the crystal's primitive cell and folds its bands.", "Excitations within a partly filled d shell can absorb light far below this gap.", "That is with the moments along c, and is only an estimate, since a magnet's band edges may be other states in the two methods.", "The remaining notes are on the crystal's structure and ground state.", "r²SCAN+U+rVV10 can choose the wrong magnetic order, or give one to a crystal that really has none."], "caution": "The crystal's structure or ground state is in some doubt; see the notes after the results.", "values": {"band_gap_eV": 3.21, "gap_type": "indirect", "least_direct_gap_eV": 3.25, "band_gap_with_spin_orbit_eV": 3.2, "sizes_of_the_largest_moments_within_atomic_spheres_μB": {"V": 2.62}}, "structure": {"cell": {"a": 7.895, "c": 18.718}, "sites": [["Sn", "3a", 0, 0, 0], ["V", "9e", 0.5, 0, 0], ["Br", "6c", 0, 0, 0.2559], ["Br", "18h", 0.1522, 0.8478, 0.5847]], "relaxed_in": "r²SCAN+U+rVV10 (U = 1 eV on V)", "starting_structure": "a calculated one from the Alexandria database"}, "ground_state": {"method": "r²SCAN+U+rVV10", "program": "dft", "energy_above_hull_meV_per_atom": 47, "band_gap_eV": 2.57, "band_gap_with_spin_orbit_eV": 2.56, "magnetic_order": "antiferromagnetic", "kind_of_order_is_decided_in_this_method": false}, "notes_on_the_results": {"notes": ["The gap with spin–orbit coupling is HSE06's, less the 0.01 eV that the coupling takes from the gap in r²SCAN+U+rVV10 on this structure.", "The remaining notes are on the crystal's structure and ground state.", "The crystal's relaxation began in space group C2/m with 12 atoms in the primitive cell, and ended within 0.03 Å of the higher symmetry of space group R-3m.", "The magnetic order is undecided, since the lowest states are too close to rank with confidence.", "The gap depends on the order: in r²SCAN+U+rVV10 and on the same k-points, another state, with a net moment of 9.0 μB per formula unit, has a gap that is 0.37 eV narrower."]}, "run_times": {"this_property": ["HSE06 single point with band energies (24 atoms, 15 k-points, bands at 9 k-points, spin-polarised): 63 s on 32 vCPUs (Intel Xeon)."]}}